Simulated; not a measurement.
{"material": "amorphous Hf₀.₆La₀.₄O₁.₈ on 4H-SiC", "family": "amorphous insulators on GaN and silicon carbide", "design": {"channel": "4H-SiC", "host": "Hf", "guest": "La", "share": 0.4, "nitrogen": 0}, "what": "one cell of amorphous Hf₀.₆La₀.₄O₁.₈", "formula": "Hf21La14O63", "method": "Quenched from the melt with the learned potential PET-MAD, which also gave the vibrations, and relaxed with its cell in r²SCAN (our DFT code). The gap with vibrations is from one snapshot, so its difference from the gap at rest is noisy. A gap is at Γ. It passes over one filled level for every 20 anions, and up to as many empty ones that are spread over fewer than ten atoms. The optical permittivity is from r²SCAN in VASP.", "check_against_measurements": {"summary": "Barriers for holes were compared with 18 photoemission values from three groups, mostly of simple oxides on GaN. A change of insulator within one group's values was 0.63 eV off, against 1.03 eV for predicting no change, but among the metal oxides alone it was hardly better than predicting no change. Barriers for electrons failed the same check (1.6 eV off, no better than no change), and oxynitrides, the interface's own dipole and the other properties are unchecked.", "properties": {"barrier for holes": {"bar": "missed, with an error in a change of 0.63 eV, where 0.5 was allowed and predicting no change gives 1.03", "least_change_taken_as_resolved": "0.65 eV"}}, "failed": {"barrier for electrons": "an error in a change of 1.63 eV, against a bar of 0.50 and 1.60 for predicting no change"}}, "known_limit": "Against 12 measured cases on GaN and SiC, ten of this method's conduction edges were within about 0.8 eV, as often high as low. MgO's was about 3 eV too low, and that of an oxide of Al and Ti 1.5 eV too high. So a change in the barrier for electrons between insulators was no better than predicting none.", "caveats": ["By our own rule, a cell is partly crystallised if its cations' strongest Bragg peak is over half a perfect crystal's. Glassy ones have 0.15 to 0.4 of it, and some lie between.", "The hybrid's gaps of these glasses can miss those of real films by about 2 eV either way. Silica's is 9.9 eV against a measured 8.9 (Afanas'ev and Stesmans, 2000), and MgO's barriers on GaN are 2.3 eV for holes and 0.1 for electrons, against a measured 1.2 and 2.8 (Supardan and colleagues, 2019)."], "quench_ps": 13.8, "partly_crystallised": false, "density_g_cm3": 7.865, "optical_permittivity_zz": 4.146, "gap_ev": {"r2scan": 4.252, "hse06": 5.277, "dielectric_dependent_pbe0": 5.954, "dielectric_dependent_pbe0_with_vibrations": 5.612}, "cations": {"Hf": {"anions_around": 5.905, "median_bond_angstrom": 2.084}, "La": {"anions_around": 7.286, "median_bond_angstrom": 2.511}}, "largest_force_left_ev_angstrom": 0.044, "structure_from_learned_potential": {"lattice_angstrom": [[11.201, 0.0, 0.0], [0.0, 11.201, 0.0], [0.0, 0.0, 11.201]], "sites_fractional": [["Hf", 0.8331, 0.6924, 0.1184], ["Hf", 0.3816, 0.3549, 0.0422], ["Hf", 0.7761, 0.9072, 0.6383], ["La", 0.1717, 0.2083, 0.7893], ["La", 0.9227, 0.6176, 0.8155], ["O", 0.8615, 0.1926, 0.4208], ["O", 0.3818, 0.1845, 0.7347], ["Hf", 0.9755, 0.1068, 0.5426], ["O", 0.9814, 0.2819, 0.6306], ["O", 0.1113, 0.5334, 0.8601], ["O", 0.6263, 0.0799, 0.9946], ["O", 0.2469, 0.3616, 0.1621], ["O", 0.974, 0.7921, 0.1744], ["Hf", 0.2482, 0.3626, 0.335], ["O", 0.6439, 0.2017, 0.7806], ["O", 0.0865, 0.0387, 0.0713], ["O", 0.4159, 0.5134, 0.6376], ["O", 0.2084, 0.3871, 0.645], ["La", 0.6308, 0.8554, 0.9563], ["O", 0.8536, 0.0255, 0.0348], ["La", 0.289, 0.9885, 0.0578], ["O", 0.2239, 0.8137, 0.98], ["Hf", 0.0806, 0.4743, 0.0412], ["O", 0.6847, 0.512, 0.5495], ["La", 0.5488, 0.7424, 0.2565], ["O", 0.9538, 0.1306, 0.8496], ["La", 0.1293, 0.6879, 0.279], ["Hf", 0.7739, 0.1154, 0.875], ["O", 0.9943, 0.5737, 0.6131], ["O", 0.6855, 0.5883, 0.1423], ["O", 0.0154, 0.457, 0.213], ["O", 0.8888, 0.4407, 0.4493], ["O", 0.4448, 0.9712, 0.8803], ["O", 0.4499, 0.798, 0.0803], ["O", 0.9382, 0.1864, 0.2035], ["La", 0.8856, 0.9741, 0.2364], ["Hf", 0.8316, 0.6128, 0.4895], ["O", 0.8374, 0.7576, 0.9559], ["O", 0.3202, 0.4085, 0.8823], ["O", 0.4899, 0.7192, 0.4961], ["Hf", 0.9775, 0.1756, 0.033], ["O", 0.954, 0.9243, 0.5886], ["O", 0.1812, 0.5147, 0.4214], ["O", 0.1663, 0.8337, 0.4509], ["Hf", 0.4871, 0.1447, 0.8732], ["Hf", 0.9214, 0.3322, 0.3004], ["La", 0.0073, 0.9071, 0.9214], ["Hf", 0.2103, 0.0056, 0.4418], ["O", 0.3536, 0.6663, 0.8351], ["O", 0.084, 0.307, 0.9767], ["Hf", 0.4514, 0.1048, 0.3164], ["O", 0.06, 0.7838, 0.755], ["O", 0.5517, 0.3027, 0.9917], ["O", 0.1971, 0.5994, 0.0949], ["O", 0.4869, 0.2417, 0.201], ["O", 0.15, 0.0994, 0.588], ["La", 0.7718, 0.3399, 0.6471], ["La", 0.4315, 0.2957, 0.5786], ["O", 0.969, 0.709, 0.4244], ["O", 0.3455, 0.9434, 0.5622], ["O", 0.757, 0.4881, 0.7842], ["O", 0.3357, 0.6781, 0.3162], ["O", 0.6611, 0.1021, 0.2729], ["O", 0.917, 0.5468, 0.0184], ["Hf", 0.6591, 0.2122, 0.1233], ["La", 0.2914, 0.8689, 0.7615], ["Hf", 0.2636, 0.5275, 0.7586], ["O", 0.6331, 0.2912, 0.4884], ["O", 0.4454, 0.5235, 0.0676], ["O", 0.5162, 0.0961, 0.4871], ["O", 0.4045, 0.445, 0.402], ["O", 0.7444, 0.3408, 0.231], ["O", 0.0863, 0.3043, 0.3991], ["O", 0.2929, 0.0286, 0.2775], ["O", 0.3456, 0.1813, 0.9811], ["O", 0.1839, 0.0127, 0.8447], ["O", 0.778, 0.9452, 0.8138], ["Hf", 0.5103, 0.9025, 0.5141], ["Hf", 0.0598, 0.7585, 0.5759], ["Hf", 0.3427, 0.6727, 0.0134], ["La", 0.6611, 0.4864, 0.9728], ["O", 0.7968, 0.2544, 0.0007], ["O", 0.6008, 0.6652, 0.8878], ["O", 0.7007, 0.9392, 0.4726], ["O", 0.495, 0.9252, 0.3316], ["O", 0.7217, 0.832, 0.16], ["O", 0.8031, 0.7254, 0.6334], ["Hf", 0.3434, 0.6066, 0.4802], ["Hf", 0.6982, 0.1242, 0.4523], ["O", 0.2268, 0.6653, 0.6143], ["Hf", 0.0626, 0.4192, 0.5436], ["O", 0.7256, 0.6466, 0.3571], ["La", 0.5873, 0.6395, 0.6879], ["La", 0.6219, 0.4571, 0.3476], ["O", 0.3271, 0.2152, 0.4083], ["O", 0.7962, 0.0993, 0.6166], ["O", 0.0403, 0.0343, 0.3888], ["O", 0.5932, 0.8621, 0.6716]]}, "structure_after_r2scan": {"lattice_angstrom": [[11.036, 0.108, 0.122], [0.108, 11.187, 0.082], [0.122, 0.082, 11.463]], "sites_fractional": [["Hf", 0.8375, 0.6923, 0.1185], ["Hf", 0.3786, 0.3589, 0.0402], ["Hf", 0.7718, 0.9108, 0.642], ["La", 0.1613, 0.2127, 0.7852], ["La", 0.9148, 0.6213, 0.8126], ["O", 0.8616, 0.195, 0.4163], ["O", 0.3813, 0.1863, 0.741], ["Hf", 0.9751, 0.1054, 0.5361], ["O", 0.98, 0.2778, 0.6252], ["O", 0.107, 0.5367, 0.8595], ["O", 0.6245, 0.0832, 0.0014], ["O", 0.2457, 0.3716, 0.165], ["O", 0.9751, 0.7863, 0.1816], ["Hf", 0.2537, 0.36, 0.3335], ["O", 0.6481, 0.2058, 0.7889], ["O", 0.0894, 0.037, 0.0696], ["O", 0.4151, 0.5051, 0.6369], ["O", 0.2026, 0.3872, 0.6472], ["La", 0.636, 0.8574, 0.9614], ["O", 0.8549, 0.0282, 0.0386], ["La", 0.2925, 0.9879, 0.0568], ["O", 0.2256, 0.8194, 0.9671], ["Hf", 0.0772, 0.4789, 0.0376], ["O", 0.6849, 0.5136, 0.5588], ["La", 0.5439, 0.7346, 0.251], ["O", 0.9553, 0.1369, 0.8548], ["La", 0.1294, 0.6762, 0.2815], ["Hf", 0.7747, 0.1178, 0.8858], ["O", 0.9876, 0.5675, 0.6141], ["O", 0.6861, 0.5936, 0.1459], ["O", 0.0076, 0.4709, 0.2098], ["O", 0.8855, 0.4426, 0.4454], ["O", 0.4511, 0.9756, 0.8819], ["O", 0.4437, 0.7965, 0.0773], ["O", 0.9437, 0.1914, 0.2027], ["La", 0.8855, 0.9719, 0.2349], ["Hf", 0.828, 0.6157, 0.4933], ["O", 0.8492, 0.7644, 0.9604], ["O", 0.3171, 0.4117, 0.8835], ["O", 0.4897, 0.713, 0.4971], ["Hf", 0.9798, 0.1777, 0.0362], ["O", 0.9519, 0.9246, 0.587], ["O", 0.1827, 0.5103, 0.4242], ["O", 0.1686, 0.8292, 0.4506], ["Hf", 0.4872, 0.1498, 0.8764], ["Hf", 0.9229, 0.3362, 0.2981], ["La", 0.0151, 0.9078, 0.9173], ["Hf", 0.2122, 0.001, 0.4367], ["O", 0.359, 0.6651, 0.826], ["O", 0.085, 0.3104, 0.9803], ["Hf", 0.4544, 0.099, 0.3132], ["O", 0.0559, 0.7844, 0.7512], ["O", 0.5523, 0.307, 0.9961], ["O", 0.193, 0.606, 0.086], ["O", 0.4828, 0.24, 0.2014], ["O", 0.1504, 0.0971, 0.5793], ["La", 0.7686, 0.3379, 0.6521], ["La", 0.4229, 0.2845, 0.5749], ["O", 0.9711, 0.7062, 0.4293], ["O", 0.3473, 0.9389, 0.5557], ["O", 0.7537, 0.4839, 0.7889], ["O", 0.3389, 0.6671, 0.3187], ["O", 0.6643, 0.1029, 0.2748], ["O", 0.9078, 0.5436, 0.0128], ["Hf", 0.6578, 0.214, 0.1285], ["La", 0.305, 0.8786, 0.7574], ["Hf", 0.2615, 0.5274, 0.7565], ["O", 0.6302, 0.2894, 0.4984], ["O", 0.4444, 0.5262, 0.0579], ["O", 0.5145, 0.0928, 0.4805], ["O", 0.4082, 0.4376, 0.4056], ["O", 0.7416, 0.3426, 0.2325], ["O", 0.0867, 0.3076, 0.393], ["O", 0.2978, 0.0197, 0.2739], ["O", 0.3465, 0.1835, 0.9865], ["O", 0.1866, 0.0179, 0.8364], ["O", 0.7753, 0.9525, 0.8138], ["Hf", 0.5152, 0.8947, 0.5079], ["Hf", 0.0588, 0.759, 0.5756], ["Hf", 0.3415, 0.6747, 0.0026], ["La", 0.6688, 0.4852, 0.9806], ["O", 0.7977, 0.257, 0.0071], ["O", 0.6135, 0.6705, 0.8899], ["O", 0.705, 0.9396, 0.4758], ["O", 0.5044, 0.9188, 0.3305], ["O", 0.7236, 0.8318, 0.1586], ["O", 0.8007, 0.7284, 0.6351], ["Hf", 0.3451, 0.6011, 0.4838], ["Hf", 0.6986, 0.1248, 0.4532], ["O", 0.225, 0.6601, 0.6135], ["Hf", 0.0597, 0.4179, 0.5402], ["O", 0.7205, 0.6471, 0.3637], ["La", 0.5812, 0.6371, 0.6968], ["La", 0.6273, 0.4565, 0.3622], ["O", 0.3229, 0.2066, 0.4029], ["O", 0.7914, 0.101, 0.6108], ["O", 0.0405, 0.0315, 0.3861], ["O", 0.5861, 0.8615, 0.6693]]}, "run_times": ["r²SCAN and HSE06 on the channel's crystal in our DFT code (8 atoms): 8 s on 16 vCPUs (Intel Xeon).", "melt, quench and vibrations of the glass with PET-MAD, 6 runs (98 atoms): 1,473 to 1,861 s each on 4 vCPUs (AMD EPYC).", "r²SCAN relaxation of the glass in our DFT code, 6 runs (98 atoms): 194 to 507 s each on 16 vCPUs (AMD EPYC, Intel Xeon).", "levels of the glass in our DFT code, once with HSE06 and twice with dielectric-dependent PBE0, 6 runs (98 atoms): 481 to 1,260 s each on 16 vCPUs (AMD EPYC, Intel Xeon).", "melt and quench of the insulator on the channel with PET-MAD, 10 runs (264 atoms): 728 to 1,392 s each on 16 vCPUs (AMD EPYC, Intel Xeon).", "r²SCAN relaxation of the stack in our DFT code, 10 runs (360 atoms): 222 to 858 s each on 16 vCPUs (AMD EPYC, Intel Xeon)."]}